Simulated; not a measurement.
{"material": "R-3c Ga₂O₃(0001) on Im-3m W(111)", "what": "A dielectric film's permittivity, and the inverse capacitance of its ideal interface, calculated in r²SCAN+rVV10", "check_against_measurements": "The interface capacitance from this method failed its check against measurements, so it is only an ideal, abrupt interface's and shouldn't be taken for a real device's. On six measured capacitors it did worse than guessing, being about 60 m²/F too low for two of amorphous Al₂O₃, for which sapphire stood in, and from 7 too low to 9 too high for the others. The permittivities were far better than guessing, but also missed the bars that were set beforehand: the static one through a few crystals with soft modes, and the electronic one narrowly.", "cell": {"method": "Both lattices are from r²SCAN+rVV10 in VASP, and the electrode is strained to fit the film. This is the pair's smallest fit, whose faces needn't be those that would grow. The learned potential PET-MAD, with D3's dispersion, relaxed 32 placings and chose the endings and how the two lie. r²SCAN+rVV10 in our DFT code then relaxed the stack to 0.01 eV/Å, within any symmetry that it nearly had, and with the electrode's last 3 Å held where that potential left it. The DFT runs have no spin. It wasn't searched for unstable modes, and nothing tests whether the two would react.", "film": {"bulk_lattice_lengths_A": [4.985, 4.985, 13.421], "atoms": 150, "thickness_between_outer_atoms_A": 21.4, "plane_at_the_interface_before_relaxing": "3 Ga"}, "electrode": {"bulk_lattice_lengths_A": [3.159, 3.159, 3.159], "atoms": 44, "thickness_between_outer_atoms_A": 9.3, "plane_at_the_interface_before_relaxing": "4 W", "strain_in_the_plane": "−3.4% and −3.4%"}, "shortest_distance_across": "1.95 Å, from the electrode's W to the film's O"}, "definitions": "The permittivity is along the film's normal. For a film of thickness t, 1/C per area is t/(ε ε₀) plus this one interface's inverse capacitance, and a capacitor's other interface adds its own. t counts from where the film would begin if all its atoms had the density of its middle, and each Å by which that plane is moved into the film adds 11.29/ε m²/F. A negative value only means that the film acts thinner than t. The added oxide thickness is the same quantity in Å of SiO₂. The electrode's imperfect screening is included. A small part of that, the Fermi level's rise within its bands, was worked out from its levels outside the program. Here t counts from 0.82 Å above the electrode's highest atom. Our DFT code's own output counts t from the input's dielectric_boundary, midway between the two sides, and lacks that small part, so it prints another value.", "with_relaxed_ions": {"method": "r²SCAN+rVV10, on 4×4 k-points with 0.15 eV of Gaussian smearing. A charged sheet over the film draws in 3×10¹² holes per cm², and the values come from a straight line through the potential's change in the film. The ions relax in its field, at 0 K, with the film free along its normal and in shear but clamped in its plane. Constant forces cancel those that the first relaxation left. Electrons were tried first, with frozen ions, and gave no value.", "program": "Our DFT code (PAW, 500 eV)", "known_error": "The permittivity was a median of 4% from measurements at room temperature, on 39 crystals, but four of the five measured above 30 came out 18 to 110% too high. The inverse capacitance failed its check, and in trials on about 40 stacks a thicker film, a tighter relaxation or an electrode's finer k-mesh moved it by up to 0.8 m²/F, but for one that then fell into another structure.", "warnings": ["Some of these results are doubtful; see the notes after them."], "errors_from_the_lines_bend_and_any_leak_alone": {"permittivity": 0.4, "inverse_capacitance_m2_per_F": 0.2}, "static_permittivity": 17.9, "inverse_interface_capacitance_m2_per_F": -0.1, "added_oxide_thickness_A": 0.0, "notes_on_the_results": {"warnings": ["The gate stack's results may be inaccurate because the permittivity varies by 2.4% near the middle of the film. Use a thicker film of one material."]}}, "with_frozen_ions": {"method": "r²SCAN+rVV10, on 4×4 k-points with 0.15 eV of Gaussian smearing. A charged sheet over the film draws in 3×10¹² holes per cm², and the values come from a straight line through the potential's change in the film. The ions are frozen. Electrons were tried first, with frozen ions, and gave no value.", "program": "Our DFT code (PAW, 500 eV)", "known_error": "The permittivity was 5% too high on average, against 36 measured crystals. This inverse capacitance wasn't compared with measurements. A k-mesh twice as fine moved it by up to 0.3 m²/F on ten electrodes. VASP repeated it within 0.5 on five of the six stacks that had a value in both codes.", "warnings": ["Some of these results are doubtful; see the notes after them."], "errors_from_the_lines_bend_and_any_leak_alone": {"permittivity": 0.04, "inverse_capacitance_m2_per_F": 0.3}, "electronic_permittivity": 3.99, "inverse_interface_capacitance_m2_per_F": -1.0, "added_oxide_thickness_A": -0.3, "notes_on_the_results": {"warnings": ["The gate stack's results may be inaccurate because the permittivity varies by 1.1% near the middle of the film. Use a thicker film of one material."]}}, "bulk_crystal": {"method": "The dielectric response of the film's bulk crystal in r²SCAN+rVV10, along the film's normal, at 0 K and in a fixed cell", "program": "our DFT code", "known_error": "Against measurements, the electronic value was 5% too high on average (41 crystals). The static one was a median of 5% off (43), but up to 60% too high where a mode is soft, and over three times too high in rutile.", "pressure_at_this_lattice_GPa": -1.2, "static_permittivity": 17.9, "electronic_permittivity": 3.95}, "structure": {"about": "As relaxed above. The first 150 atoms are the film's.", "cell_in_the_plane_A": [[0.0, 8.635], [-7.478, -4.318]], "symbols": "Ga O O O Ga Ga O O O Ga Ga O O O Ga Ga O O O Ga Ga O O O Ga Ga O O O Ga Ga O O O Ga Ga O O O Ga Ga O O O Ga Ga O O O Ga Ga O O O Ga Ga O O O Ga Ga O O O Ga Ga O O O Ga Ga O O O Ga Ga O O O Ga Ga O O O Ga Ga O O O Ga Ga O O O Ga Ga O O O Ga Ga O O O Ga Ga O O O Ga Ga O O O Ga Ga O O O Ga Ga O O O Ga Ga O O O Ga Ga O O O Ga Ga O O O Ga Ga O O O Ga Ga O O O Ga W W W W W W W W W W W W W W W W W W W W W W W W W W W W W W W W W W W W W W W W W W W W", "positions_A": "-2.43 4.37 37.42; -3.15 0.11 37.33; -0.88 1.55 37.33; -3.26 2.80 37.33; -4.92 2.93 36.44; -2.43 1.49 36.09; -4.15 4.27 35.09; -6.47 2.92 35.09; -4.15 1.59 35.09; -2.43 4.37 34.22; -4.92 2.93 33.68; -3.20 3.06 32.84; -5.90 4.36 32.84; -0.69 1.37 32.84; -2.43 1.49 32.04; -2.43 4.37 31.41; -1.67 2.80 30.61; -3.94 1.49 30.61; -1.68 0.18 30.61; -4.92 2.93 29.80; -2.43 1.49 29.20; -5.68 1.62 28.38; -3.41 2.93 28.38; -5.68 4.24 28.38; -2.43 4.37 27.56; -4.92 2.93 26.97; -4.17 1.36 26.15; -3.94 4.37 26.15; -1.67 3.06 26.15; -2.43 1.49 25.34; -2.43 4.37 24.74; -3.19 0.18 23.93; -0.91 1.49 23.93; -3.18 2.80 23.93; -4.92 2.93 23.12; -2.44 1.50 22.51; -4.17 4.24 21.72; -6.43 2.91 21.71; -4.16 1.62 21.69; -2.42 4.37 20.90; -4.94 2.97 20.29; -3.18 3.08 19.53; -5.91 4.43 19.49; -0.78 1.40 19.34; -2.52 1.61 18.62; -2.38 4.43 18.09; -1.75 2.82 17.12; -3.86 1.47 17.24; -1.01 0.00 16.43; -5.01 2.92 16.70; -4.92 0.05 37.42; -5.65 4.43 37.33; -3.37 5.87 37.33; -5.75 -1.51 37.33; 0.06 2.93 36.44; -4.92 -2.83 36.09; -6.65 -0.05 35.09; -1.48 2.92 35.09; -6.64 -2.73 35.09; -4.92 0.05 34.22; 0.06 2.93 33.68; -5.69 -1.26 32.84; -0.92 4.36 32.84; -3.18 5.68 32.84; -4.92 5.81 32.04; -4.92 0.05 31.41; -4.17 -1.52 30.61; -6.43 -2.83 30.61; -4.17 4.50 30.61; 0.06 2.93 29.80; -4.92 5.81 29.20; -0.69 1.62 28.38; -5.90 -1.39 28.38; -0.69 4.24 28.38; -4.92 0.05 27.56; 0.06 2.93 26.97; -6.66 -2.96 26.15; -6.44 0.05 26.15; -4.17 -1.26 26.15; -4.93 5.80 25.33; -4.92 0.04 24.73; -5.69 4.50 23.92; -3.41 5.82 23.91; -5.68 -1.52 23.90; 0.05 2.92 23.09; -4.92 5.82 22.49; -6.64 -0.10 21.67; -1.44 2.92 21.70; -6.67 -2.70 21.65; -4.91 0.07 20.84; -7.36 -1.42 20.24; -5.64 -1.30 19.34; -0.87 4.32 19.48; -3.20 5.68 19.49; -4.87 5.78 18.43; -4.80 -0.04 17.98; -3.98 -1.51 17.09; -6.46 -2.94 17.11; -4.08 4.40 17.35; -0.07 2.74 16.22; 0.06 8.68 37.42; -0.66 4.43 37.33; -5.86 1.55 37.33; -0.77 7.12 37.33; -2.43 7.24 36.44; 0.06 5.81 36.09; -1.66 -0.05 35.09; -3.97 -1.39 35.09; -1.66 5.91 35.09; 0.06 0.05 34.22; -2.43 -1.39 33.68; -0.70 7.38 32.84; -3.41 0.04 32.84; -5.67 1.37 32.84; 0.06 5.81 32.04; 0.06 8.68 31.41; -6.66 2.80 30.61; -1.45 5.81 30.61; -6.66 0.18 30.61; -2.43 7.24 29.80; 0.06 5.81 29.20; -3.19 5.93 28.38; -0.92 7.24 28.38; -3.19 -0.08 28.38; 0.06 8.68 27.57; -2.43 7.24 26.97; -1.67 5.68 26.15; -1.45 0.05 26.16; -6.66 3.06 26.15; 0.07 5.81 25.34; 0.06 8.69 24.74; -0.69 4.49 23.92; -5.90 1.48 23.92; -0.69 7.12 23.92; -2.42 7.25 23.10; 0.07 5.78 22.51; -1.68 -0.06 21.70; -3.95 -1.37 21.67; -1.66 5.93 21.70; 0.06 8.65 20.93; -2.45 -1.40 20.25; -0.70 7.42 19.53; -3.36 0.06 19.39; -5.65 1.35 19.47; 0.08 5.80 18.71; -7.44 -4.23 18.17; -6.68 2.82 17.47; -1.37 5.83 17.47; -6.47 0.12 17.06; -0.67 6.70 15.98; -1.69 0.42 6.00; -2.94 2.58 6.77; -0.45 6.90 7.63; -1.69 0.42 8.59; -2.94 6.89 9.54; -0.46 6.90 10.49; -1.71 0.42 11.44; -2.93 6.91 12.39; -0.46 6.90 13.32; -1.72 0.37 14.37; -3.27 -1.74 15.29; -1.69 4.74 6.00; -2.94 6.90 6.77; -0.45 2.58 7.63; -1.69 4.74 8.59; -2.94 2.58 9.54; -0.45 2.58 10.51; -1.70 4.73 11.45; -2.93 2.56 12.43; -0.49 2.57 13.37; -1.68 4.76 14.26; -2.88 2.56 15.20; -5.43 -1.74 6.00; -6.68 0.42 6.77; -4.19 4.74 7.63; -5.43 -1.74 8.59; -6.68 4.74 9.54; -4.18 4.73 10.51; -5.43 -1.74 11.43; -6.70 4.73 12.39; -4.15 4.75 13.37; -5.47 -1.75 14.13; -6.68 4.73 15.11; -5.43 2.58 6.00; -6.68 4.74 6.77; -4.19 0.42 7.63; -5.43 2.58 8.59; -6.68 0.42 9.54; -4.18 0.42 10.49; -5.43 2.58 11.41; -6.68 0.44 12.34; -4.16 0.42 13.36; -5.41 2.63 14.19; -6.51 0.45 15.08"}, "run_times": ["structure search with the learned potential PET-MAD and D3 (194 atoms): 488 s on 16 vCPUs (Intel Xeon).", "r²SCAN+rVV10 relaxation of the stack in our DFT code (194 atoms): 1,426 s on 32 vCPUs (AMD EPYC).", "r²SCAN+rVV10 gating of the stack with frozen ions in our DFT code, 2 runs (194 atoms): 1,045 to 1,061 s each on 32 vCPUs (AMD EPYC).", "r²SCAN+rVV10 gating of the stack with relaxed ions in our DFT code (194 atoms): 6,009 s on 60 vCPUs (Intel Xeon).", "r²SCAN+rVV10 dielectric response of the bulk crystal in our DFT code (10 atoms): 63 s on 16 vCPUs (AMD EPYC)."]}